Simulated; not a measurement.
{"series": "A free film of polar orthorhombic (Pca2₁) ZrO2 with (001) faces, 6 layers of cations thick, in a 1×2 cell, at its crystal's own lattice, with 2 × (OH⁻ added on the polarisation's positive face and H⁺ added on its negative one) in the cell, doped with 1 × (a dopant's neutral group) in the cell", "what_changes": "the dopant", "about": "These values are gathered from the members' own records, and the series may have further members that aren't given here. A pair of members is compared in the methods that have both. The methods disagree on it if two put it in opposite orders, each by more than any stated margin, and it's otherwise too close to tell if one is within that margin. Signs are counted likewise. A percentage is null where the mean size is within the margin. Agreement between methods doesn't show that they're right.", "quantities": [{"quantity": "the segregation energy from the middle to the top layer, in eV for each atom of the first-named dopant", "methods_and_checks": ["Single points, in VASP unless another code is named, on r²SCAN+rVV10 structures that the learned potential PET-MAD searched, at 0 K with static nuclei. One-shot HSE06 is HSE06's energy and levels on r²SCAN+rVV10's orbitals, without self-consistency. Each member is in the lowest form that was found to keep its phase and its dopants' depth, and their sites in those needn't be alike. r²SCAN+rVV10's segregation energies, against 4 estimated from annealed surfaces (Y in ZrO2 and Al2O3, Ca in MgO and Mg in Al2O3): 143% off on average (our mark is 50%), and 3 are too large in size; 4 of 4 have the right sign. This missed our marks. Their trends across dopants, and the solution energies, are unchecked. A search with twice the effort, from another seed, found a lower form, by over 0.05 eV a cell, in 3 of 35 of the dopants' depths that keep their phase. The largest gain was 1.05 eV a cell, or 70% of their mean solution energy."], "members": [{"member": "1 N for O and 1 F for O", "note": "Its record lists doubts. Its top is the polarisation's negative face.", "r²SCAN+rVV10": -1.58, "r²SCAN": -1.546, "PBEsol": -1.501, "LDA": -1.548, "one-shot HSE06": -1.477}, {"member": "2 N for O and 1 O vacancy", "note": "Its record lists doubts. With the dopants in the middle, the bonds of a face's layer change by 0.39 Å, though the film passes our mark, so the values that count from it include that rearrangement. Its top is the polarisation's negative face.", "r²SCAN+rVV10": -0.941, "r²SCAN": -0.922, "PBEsol": -0.861, "LDA": -0.92, "one-shot HSE06": -0.874}, {"member": "1 Ba for Zr and 1 O vacancy", "note": "Its record lists doubts. Its top is the polarisation's negative face.", "r²SCAN+rVV10": -2.472, "r²SCAN": -2.416, "PBEsol": -2.218, "LDA": -2.319, "one-shot HSE06": -2.363}, {"member": "1 Be for Zr and 1 O vacancy", "note": "Its record lists doubts. With the dopants in the middle, the bonds of a face's layer change by 0.49 Å, though the film passes our mark, so the values that count from it include that rearrangement. Its top is the polarisation's negative face.", "r²SCAN+rVV10": -1.348, "r²SCAN": -1.225, "PBEsol": -1.209, "LDA": -1.388, "one-shot HSE06": -1.268}, {"member": "1 Ca for Zr and 1 O vacancy", "note": "Its record lists doubts. With the dopants in the middle, the bonds of a face's layer change by 0.47 Å, though the film passes our mark, so the values that count from it include that rearrangement. Its top is the polarisation's negative face.", "r²SCAN+rVV10": -0.832, "r²SCAN": -0.701, "PBEsol": -0.707, "LDA": -0.872, "one-shot HSE06": -0.668}, {"member": "1 Mg for Zr and 1 O vacancy", "note": "Its record lists doubts. With the dopants in the middle, the bonds of a face's layer change by 0.50 Å, though the film passes our mark, so the values that count from it include that rearrangement. Its top is the polarisation's negative face.", "r²SCAN+rVV10": -0.804, "r²SCAN": -0.645, "PBEsol": -0.635, "LDA": -0.889, "one-shot HSE06": -0.572}, {"member": "1 Sr for Zr and 1 O vacancy", "note": "Its record lists doubts. With the dopants in the middle, the bonds of a face's layer change by 0.48 Å, though the film passes our mark, so the values that count from it include that rearrangement. Its top is the polarisation's negative face.", "r²SCAN+rVV10": -1.621, "r²SCAN": -1.492, "PBEsol": -1.414, "LDA": -1.571, "one-shot HSE06": -1.444}, {"member": "1 Zn for Zr and 1 O vacancy", "note": "Its record lists doubts. With the dopants in the middle, the bonds of a face's layer change by 0.50 Å, though the film passes our mark, so the values that count from it include that rearrangement. Its top is the polarisation's negative face.", "r²SCAN+rVV10": -0.918, "r²SCAN": -0.739, "PBEsol": -0.815, "LDA": -1.162, "one-shot HSE06": -0.72}, {"member": "1 Al for Zr and 1 F for O", "note": "Its record lists doubts. With the dopants in the middle, the bonds of a face's layer change by 0.61 Å, though the film passes our mark, so the values that count from it include that rearrangement. Its top is the polarisation's negative face.", "r²SCAN+rVV10": -1.194, "r²SCAN": -1.071, "PBEsol": -1.059, "LDA": -1.14, "one-shot HSE06": -1.139}, {"member": "1 Al for Zr and 1 interstitial H", "note": "Its top is the polarisation's negative face.", "r²SCAN+rVV10": -1.375, "r²SCAN": -1.335, "PBEsol": -1.282, "LDA": -1.337, "one-shot HSE06": -1.435}, {"member": "1 La for Zr and 1 F for O", "note": "Its record lists doubts. With the dopants in the middle, the bonds of a face's layer change by 0.58 Å, though the film passes our mark, so the values that count from it include that rearrangement. Its top is the polarisation's negative face.", "r²SCAN+rVV10": -1.674, "r²SCAN": -1.594, "PBEsol": -1.451, "LDA": -1.502, "one-shot HSE06": -1.648}, {"member": "1 La for Zr and 1 interstitial H", "note": "Its record lists doubts. With the dopants in the middle, the bonds of a face's layer change by 0.60 Å, though the film passes our mark, so the values that count from it include that rearrangement. Its top is the polarisation's negative face.", "r²SCAN+rVV10": -1.946, "r²SCAN": -1.873, "PBEsol": -1.622, "LDA": -1.684, "one-shot HSE06": -1.939}, {"member": "1 Y for Zr and 1 interstitial H", "note": "Its record lists doubts. With the dopants in the middle, the bonds of a face's layer change by 0.62 Å, though the film passes our mark, so the values that count from it include that rearrangement. Its top is the polarisation's negative face.", "r²SCAN+rVV10": -1.331, "r²SCAN": -1.262, "PBEsol": -1.101, "LDA": -1.147, "one-shot HSE06": -1.323}, {"member": "2 Al for Zr and 1 O vacancy", "note": "Its record lists doubts. With the dopants in the middle, the bonds of a face's layer change by 0.31 Å, though the film passes our mark, so the values that count from it include that rearrangement. Its top is the polarisation's negative face.", "r²SCAN+rVV10": -0.989, "r²SCAN": -0.911, "PBEsol": -0.874, "LDA": -1.03, "one-shot HSE06": -0.92}, {"member": "2 Dy for Zr and 1 O vacancy", "note": "Its record lists doubts. With the dopants in the middle, the bonds of a face's layer change by 0.49 Å, though the film passes our mark, so the values that count from it include that rearrangement. Its top is the polarisation's negative face.", "r²SCAN+rVV10": -0.277, "r²SCAN": -0.2, "PBEsol": -0.218, "LDA": -0.355, "one-shot HSE06": -0.189}, {"member": "2 Ga for Zr and 1 O vacancy", "note": "Its record lists doubts. With the dopants in the middle, the bonds of a face's layer change by 0.44 Å, though the film passes our mark, so the values that count from it include that rearrangement. Its top is the polarisation's negative face.", "r²SCAN+rVV10": -0.812, "r²SCAN": -0.691, "PBEsol": -0.711, "LDA": -0.915, "one-shot HSE06": -0.646}, {"member": "2 Gd for Zr and 1 O vacancy", "note": "Its record lists doubts. With the dopants in the middle, the bonds of a face's layer change by 0.49 Å, though the film passes our mark, so the values that count from it include that rearrangement. Its top is the polarisation's negative face.", "r²SCAN+rVV10": -0.301, "r²SCAN": -0.25, "PBEsol": -0.234, "LDA": -0.302, "one-shot HSE06": -0.233}, {"member": "2 In for Zr and 1 O vacancy", "note": "Its record lists doubts. With the dopants in the middle, the bonds of a face's layer change by 0.49 Å, though the film passes our mark, so the values that count from it include that rearrangement. Its top is the polarisation's negative face.", "r²SCAN+rVV10": -0.394, "r²SCAN": -0.31, "PBEsol": -0.354, "LDA": -0.525, "one-shot HSE06": -0.308}, {"member": "2 La for Zr and 1 O vacancy", "note": "Its record lists doubts. With the dopants in the middle, the bonds of a face's layer change by 0.50 Å, though the film passes our mark, so the values that count from it include that rearrangement. Its top is the polarisation's negative face.", "r²SCAN+rVV10": -0.85, "r²SCAN": -0.821, "PBEsol": -0.682, "LDA": -0.715, "one-shot HSE06": -0.796}, {"member": "2 Lu for Zr and 1 O vacancy", "note": "Its record lists doubts. With the dopants in the middle, the bonds of a face's layer change by 0.49 Å, though the film passes our mark, so the values that count from it include that rearrangement. Its top is the polarisation's negative face.", "r²SCAN+rVV10": -0.133, "r²SCAN": -0.107, "PBEsol": -0.101, "LDA": -0.149, "one-shot HSE06": -0.141}, {"member": "2 Nd for Zr and 1 O vacancy", "note": "Its record lists doubts. With the dopants in the middle, the bonds of a face's layer change by 0.50 Å, though the film passes our mark, so the values that count from it include that rearrangement. Its top is the polarisation's negative face.", "r²SCAN+rVV10": -0.546, "r²SCAN": -0.493, "PBEsol": -0.439, "LDA": -0.513, "one-shot HSE06": -0.411}, {"member": "2 Sc for Zr and 1 O vacancy", "note": "Its record lists doubts. With the dopants in the middle, the bonds of a face's layer change by 0.49 Å, though the film passes our mark, so the values that count from it include that rearrangement. Its top is the polarisation's negative face.", "r²SCAN+rVV10": -0.389, "r²SCAN": -0.301, "PBEsol": -0.32, "LDA": -0.477, "one-shot HSE06": -0.275}, {"member": "2 Sm for Zr and 1 O vacancy", "note": "Its record lists doubts. With the dopants in the middle, the bonds of a face's layer change by 0.50 Å, though the film passes our mark, so the values that count from it include that rearrangement. Its top is the polarisation's negative face.", "r²SCAN+rVV10": -0.444, "r²SCAN": -0.37, "PBEsol": -0.366, "LDA": -0.501, "one-shot HSE06": -0.349}, {"member": "2 Y for Zr and 1 O vacancy", "note": "Its record lists doubts. With the dopants in the middle, the bonds of a face's layer change by 0.49 Å, though the film passes our mark, so the values that count from it include that rearrangement. Its top is the polarisation's negative face.", "r²SCAN+rVV10": -0.264, "r²SCAN": -0.203, "PBEsol": -0.194, "LDA": -0.273, "one-shot HSE06": -0.185}, {"member": "1 Ce for Zr", "note": "Its top is the polarisation's negative face.", "r²SCAN+rVV10": -0.688, "r²SCAN": -0.643, "PBEsol": -0.596, "LDA": -0.649, "one-shot HSE06": -0.554}, {"member": "1 Ge for Zr", "note": "Its top is the polarisation's negative face.", "r²SCAN+rVV10": -1.313, "r²SCAN": -1.308, "PBEsol": -1.398, "LDA": -1.493, "one-shot HSE06": -1.536}, {"member": "1 Hf for Zr", "note": "Its top is the polarisation's negative face.", "r²SCAN+rVV10": 0.051, "r²SCAN": 0.043, "PBEsol": 0.03, "LDA": 0.02, "one-shot HSE06": 0.021}, {"member": "1 Si for Zr", "note": "Its top is the polarisation's negative face.", "r²SCAN+rVV10": -1.879, "r²SCAN": -1.84, "PBEsol": -1.902, "LDA": -2.06, "one-shot HSE06": -2.054}, {"member": "1 Sn for Zr", "note": "Its top is the polarisation's negative face.", "r²SCAN+rVV10": -0.23, "r²SCAN": -0.225, "PBEsol": -0.227, "LDA": -0.246, "one-shot HSE06": -0.226}, {"member": "1 Ti for Zr", "note": "Its top is the polarisation's negative face.", "r²SCAN+rVV10": -0.59, "r²SCAN": -0.594, "PBEsol": -0.579, "LDA": -0.594, "one-shot HSE06": -0.686}, {"member": "1 Nb for Zr and 1 N for O", "note": "Its record lists doubts. Its top is the polarisation's negative face.", "r²SCAN+rVV10": -1.234, "r²SCAN": -1.264, "PBEsol": -1.121, "LDA": -1.086, "one-shot HSE06": -1.213}, {"member": "1 Ta for Zr and 1 N for O", "note": "Its record lists doubts. Its top is the polarisation's negative face.", "r²SCAN+rVV10": -1.028, "r²SCAN": -1.06, "PBEsol": -0.915, "LDA": -0.908, "one-shot HSE06": -0.979}], "agreement": {"margin": 0.03, "all methods": {"on_each_member's_sign": {"agree": 31, "disagree": 0, "too_close_to_tell": 1}, "on_each_pair's_order": {"agree": 443, "disagree": 27, "too_close_to_tell": 26}}, "r²SCAN against r²SCAN+rVV10": {"on_each_member's_sign": {"agree": 32, "disagree": 0}, "on_each_pair's_order": {"agree": 473, "disagree": 4, "too_close_to_tell": 19}, "mean_difference": 0.0618, "mean_absolute_difference_as_percent_of_the_mean_size": 7.0, "mean_absolute_difference_in_changes_between_members_as_percent_of_their_mean_size": 8.7}, "PBEsol against r²SCAN+rVV10": {"on_each_member's_sign": {"agree": 31, "disagree": 0, "too_close_to_tell": 1}, "on_each_pair's_order": {"agree": 471, "disagree": 6, "too_close_to_tell": 19}, "mean_difference": 0.102, "mean_absolute_difference_as_percent_of_the_mean_size": 11.6, "mean_absolute_difference_in_changes_between_members_as_percent_of_their_mean_size": 13.8}, "LDA against r²SCAN+rVV10": {"on_each_member's_sign": {"agree": 31, "disagree": 0, "too_close_to_tell": 1}, "on_each_pair's_order": {"agree": 458, "disagree": 12, "too_close_to_tell": 26}, "mean_difference": 0.003, "mean_absolute_difference_as_percent_of_the_mean_size": 9.2, "mean_absolute_difference_in_changes_between_members_as_percent_of_their_mean_size": 18.9}, "one-shot HSE06 against r²SCAN+rVV10": {"on_each_member's_sign": {"agree": 31, "disagree": 0, "too_close_to_tell": 1}, "on_each_pair's_order": {"agree": 469, "disagree": 12, "too_close_to_tell": 15}, "mean_difference": 0.0561, "mean_absolute_difference_as_percent_of_the_mean_size": 9.8, "mean_absolute_difference_in_changes_between_members_as_percent_of_their_mean_size": 15.8}}}, {"quantity": "the segregation energy from the middle to the bottom layer, in eV for each atom of the first-named dopant", "methods_and_checks": ["Single points, in VASP unless another code is named, on r²SCAN+rVV10 structures that the learned potential PET-MAD searched, at 0 K with static nuclei. One-shot HSE06 is HSE06's energy and levels on r²SCAN+rVV10's orbitals, without self-consistency. Each member is in the lowest form that was found to keep its phase and its dopants' depth, and their sites in those needn't be alike. r²SCAN+rVV10's segregation energies, against 4 estimated from annealed surfaces (Y in ZrO2 and Al2O3, Ca in MgO and Mg in Al2O3): 143% off on average (our mark is 50%), and 3 are too large in size; 4 of 4 have the right sign. This missed our marks. Their trends across dopants, and the solution energies, are unchecked. A search with twice the effort, from another seed, found a lower form, by over 0.05 eV a cell, in 3 of 35 of the dopants' depths that keep their phase. The largest gain was 1.05 eV a cell, or 70% of their mean solution energy."], "members": [{"member": "1 N for O and 1 F for O", "note": "Its record lists doubts. Its top is the polarisation's negative face.", "r²SCAN+rVV10": -1.519, "r²SCAN": -1.485, "PBEsol": -1.354, "LDA": -1.367, "one-shot HSE06": -1.423}, {"member": "2 N for O and 1 O vacancy", "note": "Its record lists doubts. With the dopants in the middle, the bonds of a face's layer change by 0.39 Å, though the film passes our mark, so the values that count from it include that rearrangement. Its top is the polarisation's negative face.", "r²SCAN+rVV10": -0.802, "r²SCAN": -0.793, "PBEsol": -0.789, "LDA": -0.837, "one-shot HSE06": -0.74}, {"member": "1 Ba for Zr and 1 O vacancy", "note": "Its record lists doubts. Its top is the polarisation's negative face.", "r²SCAN+rVV10": -2.207, "r²SCAN": -2.184, "PBEsol": -1.961, "LDA": -1.992, "one-shot HSE06": -2.108}, {"member": "1 Be for Zr and 1 O vacancy", "note": "Its record lists doubts. With the dopants in the middle, the bonds of a face's layer change by 0.49 Å, though the film passes our mark, so the values that count from it include that rearrangement. Its top is the polarisation's negative face.", "r²SCAN+rVV10": -0.726, "r²SCAN": -0.542, "PBEsol": -0.479, "LDA": -0.679, "one-shot HSE06": -0.363}, {"member": "1 Ca for Zr and 1 O vacancy", "note": "Its record lists doubts. With the dopants in the middle, the bonds of a face's layer change by 0.47 Å, though the film passes our mark, so the values that count from it include that rearrangement. Its top is the polarisation's negative face.", "r²SCAN+rVV10": -0.482, "r²SCAN": -0.4, "PBEsol": -0.379, "LDA": -0.427, "one-shot HSE06": -0.345}, {"member": "1 Mg for Zr and 1 O vacancy", "note": "Its record lists doubts. With the dopants in the middle, the bonds of a face's layer change by 0.50 Å, though the film passes our mark, so the values that count from it include that rearrangement. Its top is the polarisation's negative face.", "r²SCAN+rVV10": -0.339, "r²SCAN": -0.243, "PBEsol": -0.118, "LDA": -0.214, "one-shot HSE06": -0.196}, {"member": "1 Sr for Zr and 1 O vacancy", "note": "Its record lists doubts. With the dopants in the middle, the bonds of a face's layer change by 0.48 Å, though the film passes our mark, so the values that count from it include that rearrangement. Its top is the polarisation's negative face.", "r²SCAN+rVV10": -1.376, "r²SCAN": -1.284, "PBEsol": -1.177, "LDA": -1.255, "one-shot HSE06": -1.209}, {"member": "1 Zn for Zr and 1 O vacancy", "note": "Its record lists doubts. With the dopants in the middle, the bonds of a face's layer change by 0.50 Å, though the film passes our mark, so the values that count from it include that rearrangement. Its top is the polarisation's negative face.", "r²SCAN+rVV10": -0.383, "r²SCAN": -0.302, "PBEsol": -0.265, "LDA": -0.351, "one-shot HSE06": -0.234}, {"member": "1 Al for Zr and 1 F for O", "note": "Its record lists doubts. With the dopants in the middle, the bonds of a face's layer change by 0.61 Å, though the film passes our mark, so the values that count from it include that rearrangement. Its top is the polarisation's negative face.", "r²SCAN+rVV10": -1.051, "r²SCAN": -0.919, "PBEsol": -0.799, "LDA": -0.925, "one-shot HSE06": -0.87}, {"member": "1 Al for Zr and 1 interstitial H", "note": "Its top is the polarisation's negative face.", "r²SCAN+rVV10": -1.428, "r²SCAN": -1.369, "PBEsol": -1.229, "LDA": -1.302, "one-shot HSE06": -1.352}, {"member": "1 La for Zr and 1 F for O", "note": "Its record lists doubts. With the dopants in the middle, the bonds of a face's layer change by 0.58 Å, though the film passes our mark, so the values that count from it include that rearrangement. Its top is the polarisation's negative face.", "r²SCAN+rVV10": -1.292, "r²SCAN": -1.263, "PBEsol": -1.026, "LDA": -0.95, "one-shot HSE06": -1.225}, {"member": "1 La for Zr and 1 interstitial H", "note": "Its record lists doubts. With the dopants in the middle, the bonds of a face's layer change by 0.60 Å, though the film passes our mark, so the values that count from it include that rearrangement. Its top is the polarisation's negative face.", "r²SCAN+rVV10": -1.628, "r²SCAN": -1.617, "PBEsol": -1.265, "LDA": -1.162, "one-shot HSE06": -1.599}, {"member": "1 Y for Zr and 1 interstitial H", "note": "Its record lists doubts. With the dopants in the middle, the bonds of a face's layer change by 0.62 Å, though the film passes our mark, so the values that count from it include that rearrangement. Its top is the polarisation's negative face.", "r²SCAN+rVV10": -0.938, "r²SCAN": -0.907, "PBEsol": -0.714, "LDA": -0.674, "one-shot HSE06": -0.919}, {"member": "2 Al for Zr and 1 O vacancy", "note": "Its record lists doubts. With the dopants in the middle, the bonds of a face's layer change by 0.31 Å, though the film passes our mark, so the values that count from it include that rearrangement. Its top is the polarisation's negative face.", "r²SCAN+rVV10": -0.8, "r²SCAN": -0.683, "PBEsol": -0.639, "LDA": -0.765, "one-shot HSE06": -0.594}, {"member": "2 Dy for Zr and 1 O vacancy", "note": "Its record lists doubts. With the dopants in the middle, the bonds of a face's layer change by 0.49 Å, though the film passes our mark, so the values that count from it include that rearrangement. Its top is the polarisation's negative face.", "r²SCAN+rVV10": -0.137, "r²SCAN": -0.113, "PBEsol": -0.066, "LDA": -0.068, "one-shot HSE06": -0.077}, {"member": "2 Ga for Zr and 1 O vacancy", "note": "Its record lists doubts. With the dopants in the middle, the bonds of a face's layer change by 0.44 Å, though the film passes our mark, so the values that count from it include that rearrangement. Its top is the polarisation's negative face.", "r²SCAN+rVV10": -0.688, "r²SCAN": -0.563, "PBEsol": -0.524, "LDA": -0.696, "one-shot HSE06": -0.469}, {"member": "2 Gd for Zr and 1 O vacancy", "note": "Its record lists doubts. With the dopants in the middle, the bonds of a face's layer change by 0.49 Å, though the film passes our mark, so the values that count from it include that rearrangement. Its top is the polarisation's negative face.", "r²SCAN+rVV10": -0.244, "r²SCAN": -0.217, "PBEsol": -0.15, "LDA": -0.152, "one-shot HSE06": -0.161}, {"member": "2 In for Zr and 1 O vacancy", "note": "Its record lists doubts. With the dopants in the middle, the bonds of a face's layer change by 0.49 Å, though the film passes our mark, so the values that count from it include that rearrangement. Its top is the polarisation's negative face.", "r²SCAN+rVV10": -0.163, "r²SCAN": -0.135, "PBEsol": -0.155, "LDA": -0.191, "one-shot HSE06": -0.117}, {"member": "2 La for Zr and 1 O vacancy", "note": "Its record lists doubts. With the dopants in the middle, the bonds of a face's layer change by 0.50 Å, though the film passes our mark, so the values that count from it include that rearrangement. Its top is the polarisation's negative face.", "r²SCAN+rVV10": -0.87, "r²SCAN": -0.837, "PBEsol": -0.675, "LDA": -0.7, "one-shot HSE06": -0.762}, {"member": "2 Lu for Zr and 1 O vacancy", "note": "Its record lists doubts. With the dopants in the middle, the bonds of a face's layer change by 0.49 Å, though the film passes our mark, so the values that count from it include that rearrangement. Its top is the polarisation's negative face.", "r²SCAN+rVV10": 0.017, "r²SCAN": 0.037, "PBEsol": 0.055, "LDA": 0.045, "one-shot HSE06": 0.043}, {"member": "2 Nd for Zr and 1 O vacancy", "note": "Its record lists doubts. With the dopants in the middle, the bonds of a face's layer change by 0.50 Å, though the film passes our mark, so the values that count from it include that rearrangement. Its top is the polarisation's negative face.", "r²SCAN+rVV10": -0.583, "r²SCAN": -0.552, "PBEsol": -0.43, "LDA": -0.444, "one-shot HSE06": -0.429}, {"member": "2 Sc for Zr and 1 O vacancy", "note": "Its record lists doubts. With the dopants in the middle, the bonds of a face's layer change by 0.49 Å, though the film passes our mark, so the values that count from it include that rearrangement. Its top is the polarisation's negative face.", "r²SCAN+rVV10": -0.173, "r²SCAN": -0.126, "PBEsol": -0.154, "LDA": -0.221, "one-shot HSE06": -0.1}, {"member": "2 Sm for Zr and 1 O vacancy", "note": "Its record lists doubts. With the dopants in the middle, the bonds of a face's layer change by 0.50 Å, though the film passes our mark, so the values that count from it include that rearrangement. Its top is the polarisation's negative face.", "r²SCAN+rVV10": -0.411, "r²SCAN": -0.377, "PBEsol": -0.277, "LDA": -0.293, "one-shot HSE06": -0.284}, {"member": "2 Y for Zr and 1 O vacancy", "note": "Its record lists doubts. With the dopants in the middle, the bonds of a face's layer change by 0.49 Å, though the film passes our mark, so the values that count from it include that rearrangement. Its top is the polarisation's negative face.", "r²SCAN+rVV10": -0.174, "r²SCAN": -0.142, "PBEsol": -0.079, "LDA": -0.088, "one-shot HSE06": -0.1}, {"member": "1 Ce for Zr", "note": "Its top is the polarisation's negative face.", "r²SCAN+rVV10": -0.599, "r²SCAN": -0.586, "PBEsol": -0.454, "LDA": -0.411, "one-shot HSE06": -0.445}, {"member": "1 Ge for Zr", "note": "Its top is the polarisation's negative face.", "r²SCAN+rVV10": -1.17, "r²SCAN": -1.097, "PBEsol": -1.048, "LDA": -1.147, "one-shot HSE06": -1.046}, {"member": "1 Hf for Zr", "note": "Its top is the polarisation's negative face.", "r²SCAN+rVV10": 0.025, "r²SCAN": 0.018, "PBEsol": 0.013, "LDA": 0.003, "one-shot HSE06": 0.003}, {"member": "1 Si for Zr", "note": "Its top is the polarisation's negative face.", "r²SCAN+rVV10": -1.124, "r²SCAN": -1.037, "PBEsol": -1.028, "LDA": -1.141, "one-shot HSE06": -1.051}, {"member": "1 Sn for Zr", "note": "Its top is the polarisation's negative face.", "r²SCAN+rVV10": -0.498, "r²SCAN": -0.482, "PBEsol": -0.465, "LDA": -0.513, "one-shot HSE06": -0.487}, {"member": "1 Ti for Zr", "note": "Its top is the polarisation's negative face.", "r²SCAN+rVV10": -0.95, "r²SCAN": -0.932, "PBEsol": -0.902, "LDA": -0.965, "one-shot HSE06": -0.972}, {"member": "1 Nb for Zr and 1 N for O", "note": "Its record lists doubts. Its top is the polarisation's negative face.", "r²SCAN+rVV10": -1.413, "r²SCAN": -1.43, "PBEsol": -1.259, "LDA": -1.234, "one-shot HSE06": -1.399}, {"member": "1 Ta for Zr and 1 N for O", "note": "Its record lists doubts. Its top is the polarisation's negative face.", "r²SCAN+rVV10": -1.38, "r²SCAN": -1.407, "PBEsol": -1.214, "LDA": -1.188, "one-shot HSE06": -1.36}], "agreement": {"margin": 0.03, "all methods": {"on_each_member's_sign": {"agree": 30, "disagree": 0, "too_close_to_tell": 2}, "on_each_pair's_order": {"agree": 435, "disagree": 28, "too_close_to_tell": 33}}, "r²SCAN against r²SCAN+rVV10": {"on_each_member's_sign": {"agree": 30, "disagree": 0, "too_close_to_tell": 2}, "on_each_pair's_order": {"agree": 470, "disagree": 2, "too_close_to_tell": 24}, "mean_difference": 0.048, "mean_absolute_difference_as_percent_of_the_mean_size": 6.4, "mean_absolute_difference_in_changes_between_members_as_percent_of_their_mean_size": 8.1}, "PBEsol against r²SCAN+rVV10": {"on_each_member's_sign": {"agree": 30, "disagree": 0, "too_close_to_tell": 2}, "on_each_pair's_order": {"agree": 463, "disagree": 9, "too_close_to_tell": 24}, "mean_difference": 0.141, "mean_absolute_difference_as_percent_of_the_mean_size": 17.7, "mean_absolute_difference_in_changes_between_members_as_percent_of_their_mean_size": 16.1}, "LDA against r²SCAN+rVV10": {"on_each_member's_sign": {"agree": 30, "disagree": 0, "too_close_to_tell": 2}, "on_each_pair's_order": {"agree": 451, "disagree": 15, "too_close_to_tell": 30}, "mean_difference": 0.1, "mean_absolute_difference_as_percent_of_the_mean_size": 14.0, "mean_absolute_difference_in_changes_between_members_as_percent_of_their_mean_size": 20.0}, "one-shot HSE06 against r²SCAN+rVV10": {"on_each_member's_sign": {"agree": 30, "disagree": 0, "too_close_to_tell": 2}, "on_each_pair's_order": {"agree": 466, "disagree": 8, "too_close_to_tell": 22}, "mean_difference": 0.0974, "mean_absolute_difference_as_percent_of_the_mean_size": 12.5, "mean_absolute_difference_in_changes_between_members_as_percent_of_their_mean_size": 13.8}}}, {"quantity": "the change in the top's vacuum level over the bottom's, with the dopants in the top layer, in eV", "methods_and_checks": ["Single points, in VASP unless another code is named, on r²SCAN+rVV10 structures that the learned potential PET-MAD searched, at 0 K with static nuclei. One-shot HSE06 is HSE06's energy and levels on r²SCAN+rVV10's orbitals, without self-consistency. Each member is in the lowest form that was found to keep its phase and its dopants' depth, and their sites in those needn't be alike. It hasn't been checked against measurements. A search with twice the effort, from another seed, found a lower form, by over 0.05 eV a cell, in 3 of 35 of the dopants' depths that keep their phase. The largest gain was 1.05 eV a cell, or 70% of their mean solution energy. With hydrogen on the faces, the levels depend on which of several nearly tied arrangements is lowest. In 33 of our first 94 watered films with several forms, those within 0.1 eV of each other differed by over 0.5 eV in the vacuum's step, and by up to 1.9 eV, or 30% of an ionisation energy. A doped film often has several nearly tied forms, and which is lowest can change the vacuum's step by 1 eV, or as much as its whole size."], "members": [{"member": "1 N for O and 1 F for O", "note": "Its record lists doubts. Its top is the polarisation's negative face.", "r²SCAN+rVV10": 0.88, "r²SCAN": 0.88, "PBEsol": 0.87, "LDA": 0.89}, {"member": "2 N for O and 1 O vacancy", "note": "Its record lists doubts. With the dopants in the middle, the bonds of a face's layer change by 0.39 Å, though the film passes our mark, so the values that count from it include that rearrangement. Its top is the polarisation's negative face.", "r²SCAN+rVV10": 1.08, "r²SCAN": 1.08, "PBEsol": 1.04, "LDA": 1.06}, {"member": "1 Ba for Zr and 1 O vacancy", "note": "Its record lists doubts. Its top is the polarisation's negative face.", "r²SCAN+rVV10": 0.57, "r²SCAN": 0.57, "PBEsol": 0.55, "LDA": 0.58}, {"member": "1 Be for Zr and 1 O vacancy", "note": "Its record lists doubts. With the dopants in the middle, the bonds of a face's layer change by 0.49 Å, though the film passes our mark, so the values that count from it include that rearrangement. Its top is the polarisation's negative face.", "r²SCAN+rVV10": 0.33, "r²SCAN": 0.33, "PBEsol": 0.3, "LDA": 0.3}, {"member": "1 Ca for Zr and 1 O vacancy", "note": "Its record lists doubts. With the dopants in the middle, the bonds of a face's layer change by 0.47 Å, though the film passes our mark, so the values that count from it include that rearrangement. Its top is the polarisation's negative face.", "r²SCAN+rVV10": 0.9, "r²SCAN": 0.9, "PBEsol": 0.86, "LDA": 0.89}, {"member": "1 Mg for Zr and 1 O vacancy", "note": "Its record lists doubts. With the dopants in the middle, the bonds of a face's layer change by 0.50 Å, though the film passes our mark, so the values that count from it include that rearrangement. Its top is the polarisation's negative face.", "r²SCAN+rVV10": 1.05, "r²SCAN": 1.04, "PBEsol": 1.0, "LDA": 1.02}, {"member": "1 Sr for Zr and 1 O vacancy", "note": "Its record lists doubts. With the dopants in the middle, the bonds of a face's layer change by 0.48 Å, though the film passes our mark, so the values that count from it include that rearrangement. Its top is the polarisation's negative face.", "r²SCAN+rVV10": 0.76, "r²SCAN": 0.75, "PBEsol": 0.73, "LDA": 0.75}, {"member": "1 Zn for Zr and 1 O vacancy", "note": "Its record lists doubts. With the dopants in the middle, the bonds of a face's layer change by 0.50 Å, though the film passes our mark, so the values that count from it include that rearrangement. Its top is the polarisation's negative face.", "r²SCAN+rVV10": 0.91, "r²SCAN": 0.91, "PBEsol": 0.88, "LDA": 0.89}, {"member": "1 Al for Zr and 1 F for O", "note": "Its record lists doubts. With the dopants in the middle, the bonds of a face's layer change by 0.61 Å, though the film passes our mark, so the values that count from it include that rearrangement. Its top is the polarisation's negative face.", "r²SCAN+rVV10": 1.02, "r²SCAN": 1.03, "PBEsol": 0.97, "LDA": 0.98}, {"member": "1 Al for Zr and 1 interstitial H", "note": "Its top is the polarisation's negative face.", "r²SCAN+rVV10": 1.42, "r²SCAN": 1.42, "PBEsol": 1.35, "LDA": 1.37}, {"member": "1 La for Zr and 1 F for O", "note": "Its record lists doubts. With the dopants in the middle, the bonds of a face's layer change by 0.58 Å, though the film passes our mark, so the values that count from it include that rearrangement. Its top is the polarisation's negative face.", "r²SCAN+rVV10": 0.11, "r²SCAN": 0.11, "PBEsol": 0.13, "LDA": 0.14}, {"member": "1 La for Zr and 1 interstitial H", "note": "Its record lists doubts. With the dopants in the middle, the bonds of a face's layer change by 0.60 Å, though the film passes our mark, so the values that count from it include that rearrangement. Its top is the polarisation's negative face.", "r²SCAN+rVV10": -0.38, "r²SCAN": -0.38, "PBEsol": -0.36, "LDA": -0.37}, {"member": "1 Y for Zr and 1 interstitial H", "note": "Its record lists doubts. With the dopants in the middle, the bonds of a face's layer change by 0.62 Å, though the film passes our mark, so the values that count from it include that rearrangement. Its top is the polarisation's negative face.", "r²SCAN+rVV10": -0.01, "r²SCAN": -0.01, "PBEsol": 0.0, "LDA": 0.0}, {"member": "2 Al for Zr and 1 O vacancy", "note": "Its record lists doubts. With the dopants in the middle, the bonds of a face's layer change by 0.31 Å, though the film passes our mark, so the values that count from it include that rearrangement. Its top is the polarisation's negative face.", "r²SCAN+rVV10": 1.02, "r²SCAN": 1.02, "PBEsol": 0.98, "LDA": 0.99}, {"member": "2 Dy for Zr and 1 O vacancy", "note": "Its record lists doubts. With the dopants in the middle, the bonds of a face's layer change by 0.49 Å, though the film passes our mark, so the values that count from it include that rearrangement. Its top is the polarisation's negative face.", "r²SCAN+rVV10": 0.18, "r²SCAN": 0.17, "PBEsol": 0.19, "LDA": 0.22}, {"member": "2 Ga for Zr and 1 O vacancy", "note": "Its record lists doubts. With the dopants in the middle, the bonds of a face's layer change by 0.44 Å, though the film passes our mark, so the values that count from it include that rearrangement. Its top is the polarisation's negative face.", "r²SCAN+rVV10": -0.17, "r²SCAN": -0.17, "PBEsol": -0.15, "LDA": -0.14}, {"member": "2 Gd for Zr and 1 O vacancy", "note": "Its record lists doubts. With the dopants in the middle, the bonds of a face's layer change by 0.49 Å, though the film passes our mark, so the values that count from it include that rearrangement. Its top is the polarisation's negative face.", "r²SCAN+rVV10": 0.82, "r²SCAN": 0.82, "PBEsol": 0.8, "LDA": 0.83}, {"member": "2 In for Zr and 1 O vacancy", "note": "Its record lists doubts. With the dopants in the middle, the bonds of a face's layer change by 0.49 Å, though the film passes our mark, so the values that count from it include that rearrangement. Its top is the polarisation's negative face.", "r²SCAN+rVV10": 0.09, "r²SCAN": 0.09, "PBEsol": 0.12, "LDA": 0.14}, {"member": "2 La for Zr and 1 O vacancy", "note": "Its record lists doubts. With the dopants in the middle, the bonds of a face's layer change by 0.50 Å, though the film passes our mark, so the values that count from it include that rearrangement. Its top is the polarisation's negative face.", "r²SCAN+rVV10": -0.46, "r²SCAN": -0.46, "PBEsol": -0.44, "LDA": -0.44}, {"member": "2 Lu for Zr and 1 O vacancy", "note": "Its record lists doubts. With the dopants in the middle, the bonds of a face's layer change by 0.49 Å, though the film passes our mark, so the values that count from it include that rearrangement. Its top is the polarisation's negative face.", "r²SCAN+rVV10": 0.82, "r²SCAN": 0.82, "PBEsol": 0.76, "LDA": 0.78}, {"member": "2 Nd for Zr and 1 O vacancy", "note": "Its record lists doubts. With the dopants in the middle, the bonds of a face's layer change by 0.50 Å, though the film passes our mark, so the values that count from it include that rearrangement. Its top is the polarisation's negative face.", "r²SCAN+rVV10": 0.18, "r²SCAN": 0.17, "PBEsol": 0.19, "LDA": 0.2}, {"member": "2 Sc for Zr and 1 O vacancy", "note": "Its record lists doubts. With the dopants in the middle, the bonds of a face's layer change by 0.49 Å, though the film passes our mark, so the values that count from it include that rearrangement. Its top is the polarisation's negative face.", "r²SCAN+rVV10": -0.04, "r²SCAN": -0.05, "PBEsol": -0.04, "LDA": -0.02}, {"member": "2 Sm for Zr and 1 O vacancy", "note": "Its record lists doubts. With the dopants in the middle, the bonds of a face's layer change by 0.50 Å, though the film passes our mark, so the values that count from it include that rearrangement. Its top is the polarisation's negative face.", "r²SCAN+rVV10": 0.08, "r²SCAN": 0.07, "PBEsol": 0.1, "LDA": 0.13}, {"member": "2 Y for Zr and 1 O vacancy", "note": "Its record lists doubts. With the dopants in the middle, the bonds of a face's layer change by 0.49 Å, though the film passes our mark, so the values that count from it include that rearrangement. Its top is the polarisation's negative face.", "r²SCAN+rVV10": 0.8, "r²SCAN": 0.8, "PBEsol": 0.78, "LDA": 0.81}, {"member": "1 Ce for Zr", "note": "Its top is the polarisation's negative face.", "r²SCAN+rVV10": 0.57, "r²SCAN": 0.57, "PBEsol": 0.56, "LDA": 0.57}, {"member": "1 Ge for Zr", "note": "Its top is the polarisation's negative face.", "r²SCAN+rVV10": 0.98, "r²SCAN": 0.98, "PBEsol": 0.96, "LDA": 0.98}, {"member": "1 Hf for Zr", "note": "Its top is the polarisation's negative face.", "r²SCAN+rVV10": 0.01, "r²SCAN": 0.01, "PBEsol": 0.0, "LDA": 0.01}, {"member": "1 Si for Zr", "note": "Its top is the polarisation's negative face.", "r²SCAN+rVV10": 0.96, "r²SCAN": 0.96, "PBEsol": 0.94, "LDA": 0.96}, {"member": "1 Sn for Zr", "note": "Its top is the polarisation's negative face.", "r²SCAN+rVV10": 0.0, "r²SCAN": 0.0, "PBEsol": 0.01, "LDA": 0.01}, {"member": "1 Ti for Zr", "note": "Its top is the polarisation's negative face.", "r²SCAN+rVV10": 0.02, "r²SCAN": 0.02, "PBEsol": 0.02, "LDA": 0.02}, {"member": "1 Nb for Zr and 1 N for O", "note": "Its record lists doubts. Its top is the polarisation's negative face.", "r²SCAN+rVV10": 1.07, "r²SCAN": 1.07, "PBEsol": 1.05, "LDA": 1.07}, {"member": "1 Ta for Zr and 1 N for O", "note": "Its record lists doubts. Its top is the polarisation's negative face.", "r²SCAN+rVV10": 1.14, "r²SCAN": 1.14, "PBEsol": 1.11, "LDA": 1.12}], "agreement": {"margin": 0.05, "all methods": {"on_each_member's_sign": {"agree": 27, "disagree": 0, "too_close_to_tell": 5}, "on_each_pair's_order": {"agree": 455, "disagree": 0, "too_close_to_tell": 41}}, "r²SCAN against r²SCAN+rVV10": {"on_each_member's_sign": {"agree": 27, "disagree": 0, "too_close_to_tell": 5}, "on_each_pair's_order": {"agree": 461, "disagree": 0, "too_close_to_tell": 35}, "mean_difference": -0.00156, "mean_absolute_difference_as_percent_of_the_mean_size": 0.4, "mean_absolute_difference_in_changes_between_members_as_percent_of_their_mean_size": 0.6}, "PBEsol against r²SCAN+rVV10": {"on_each_member's_sign": {"agree": 27, "disagree": 0, "too_close_to_tell": 5}, "on_each_pair's_order": {"agree": 459, "disagree": 0, "too_close_to_tell": 37}, "mean_difference": -0.0141, "mean_absolute_difference_as_percent_of_the_mean_size": 4.2, "mean_absolute_difference_in_changes_between_members_as_percent_of_their_mean_size": 5.2}, "LDA against r²SCAN+rVV10": {"on_each_member's_sign": {"agree": 27, "disagree": 0, "too_close_to_tell": 5}, "on_each_pair's_order": {"agree": 457, "disagree": 0, "too_close_to_tell": 39}, "mean_difference": 0.000938, "mean_absolute_difference_as_percent_of_the_mean_size": 3.3, "mean_absolute_difference_in_changes_between_members_as_percent_of_their_mean_size": 4.9}}}, {"quantity": "the solution energy in the middle, against the dopants' and the host's own compounds, in eV for each atom of the first-named dopant", "methods_and_checks": ["Single points, in VASP unless another code is named, on r²SCAN+rVV10 structures that the learned potential PET-MAD searched, at 0 K with static nuclei. One-shot HSE06 is HSE06's energy and levels on r²SCAN+rVV10's orbitals, without self-consistency. Each member is in the lowest form that was found to keep its phase and its dopants' depth, and their sites in those needn't be alike. r²SCAN+rVV10's segregation energies, against 4 estimated from annealed surfaces (Y in ZrO2 and Al2O3, Ca in MgO and Mg in Al2O3): 143% off on average (our mark is 50%), and 3 are too large in size; 4 of 4 have the right sign. This missed our marks. Their trends across dopants, and the solution energies, are unchecked. A search with twice the effort, from another seed, found a lower form, by over 0.05 eV a cell, in 3 of 35 of the dopants' depths that keep their phase. The largest gain was 1.05 eV a cell, or 70% of their mean solution energy."], "members": [{"member": "1 Ba for Zr and 1 O vacancy", "note": "Its record lists doubts. Its top is the polarisation's negative face.", "r²SCAN+rVV10": 0.462, "r²SCAN": 0.408, "PBEsol": 0.205, "LDA": 0.166, "one-shot HSE06": 0.277}, {"member": "1 Be for Zr and 1 O vacancy", "note": "Its record lists doubts. With the dopants in the middle, the bonds of a face's layer change by 0.49 Å, though the film passes our mark, so the values that count from it include that rearrangement. Its top is the polarisation's negative face.", "r²SCAN+rVV10": 1.611, "r²SCAN": 1.35, "PBEsol": 1.338, "LDA": 1.673, "one-shot HSE06": 1.203}, {"member": "1 Ca for Zr and 1 O vacancy", "note": "Its record lists doubts. With the dopants in the middle, the bonds of a face's layer change by 0.47 Å, though the film passes our mark, so the values that count from it include that rearrangement. Its top is the polarisation's negative face.", "r²SCAN+rVV10": 0.026, "r²SCAN": -0.122, "PBEsol": -0.173, "LDA": -0.036, "one-shot HSE06": -0.259}, {"member": "1 Mg for Zr and 1 O vacancy", "note": "Its record lists doubts. With the dopants in the middle, the bonds of a face's layer change by 0.50 Å, though the film passes our mark, so the values that count from it include that rearrangement. Its top is the polarisation's negative face.", "r²SCAN+rVV10": 0.763, "r²SCAN": 0.576, "PBEsol": 0.48, "LDA": 0.763, "one-shot HSE06": 0.451}, {"member": "1 Sr for Zr and 1 O vacancy", "note": "Its record lists doubts. With the dopants in the middle, the bonds of a face's layer change by 0.48 Å, though the film passes our mark, so the values that count from it include that rearrangement. Its top is the polarisation's negative face.", "r²SCAN+rVV10": 0.189, "r²SCAN": 0.055, "PBEsol": -0.056, "LDA": 0.018, "one-shot HSE06": -0.077}, {"member": "1 Zn for Zr and 1 O vacancy", "note": "Its record lists doubts. With the dopants in the middle, the bonds of a face's layer change by 0.50 Å, though the film passes our mark, so the values that count from it include that rearrangement. Its top is the polarisation's negative face.", "r²SCAN+rVV10": 0.866, "r²SCAN": 0.712, "PBEsol": 0.687, "LDA": 0.927, "one-shot HSE06": 0.591}, {"member": "2 Al for Zr and 1 O vacancy", "note": "Its record lists doubts. With the dopants in the middle, the bonds of a face's layer change by 0.31 Å, though the film passes our mark, so the values that count from it include that rearrangement. Its top is the polarisation's negative face.", "r²SCAN+rVV10": 1.115, "r²SCAN": 0.985, "PBEsol": 0.938, "LDA": 1.105, "one-shot HSE06": 0.897}, {"member": "2 Dy for Zr and 1 O vacancy", "note": "Its record lists doubts. With the dopants in the middle, the bonds of a face's layer change by 0.49 Å, though the film passes our mark, so the values that count from it include that rearrangement. Its top is the polarisation's negative face.", "r²SCAN+rVV10": -0.078, "r²SCAN": -0.103, "PBEsol": -0.15, "LDA": -0.155, "one-shot HSE06": -0.153}, {"member": "2 Ga for Zr and 1 O vacancy", "note": "Its record lists doubts. With the dopants in the middle, the bonds of a face's layer change by 0.44 Å, though the film passes our mark, so the values that count from it include that rearrangement. Its top is the polarisation's negative face.", "r²SCAN+rVV10": 0.835, "r²SCAN": 0.715, "PBEsol": 0.665, "LDA": 0.831, "one-shot HSE06": 0.638}, {"member": "2 Gd for Zr and 1 O vacancy", "note": "Its record lists doubts. With the dopants in the middle, the bonds of a face's layer change by 0.49 Å, though the film passes our mark, so the values that count from it include that rearrangement. Its top is the polarisation's negative face.", "r²SCAN+rVV10": -0.081, "r²SCAN": -0.098, "PBEsol": -0.153, "LDA": -0.172, "one-shot HSE06": -0.15}, {"member": "2 In for Zr and 1 O vacancy", "note": "Its record lists doubts. With the dopants in the middle, the bonds of a face's layer change by 0.49 Å, though the film passes our mark, so the values that count from it include that rearrangement. Its top is the polarisation's negative face.", "r²SCAN+rVV10": 0.26, "r²SCAN": 0.211, "PBEsol": 0.202, "LDA": 0.265, "one-shot HSE06": 0.162}, {"member": "2 La for Zr and 1 O vacancy", "note": "Its record lists doubts. With the dopants in the middle, the bonds of a face's layer change by 0.50 Å, though the film passes our mark, so the values that count from it include that rearrangement. Its top is the polarisation's negative face.", "r²SCAN+rVV10": 0.126, "r²SCAN": 0.096, "PBEsol": -0.006, "LDA": -0.036, "one-shot HSE06": 0.008}, {"member": "2 Lu for Zr and 1 O vacancy", "note": "Its record lists doubts. With the dopants in the middle, the bonds of a face's layer change by 0.49 Å, though the film passes our mark, so the values that count from it include that rearrangement. Its top is the polarisation's negative face.", "r²SCAN+rVV10": -0.016, "r²SCAN": -0.056, "PBEsol": -0.093, "LDA": -0.06, "one-shot HSE06": -0.109}, {"member": "2 Nd for Zr and 1 O vacancy", "note": "Its record lists doubts. With the dopants in the middle, the bonds of a face's layer change by 0.50 Å, though the film passes our mark, so the values that count from it include that rearrangement. Its top is the polarisation's negative face.", "r²SCAN+rVV10": 0.01, "r²SCAN": -0.029, "PBEsol": -0.1, "LDA": -0.113, "one-shot HSE06": -0.142}, {"member": "2 Sc for Zr and 1 O vacancy", "note": "Its record lists doubts. With the dopants in the middle, the bonds of a face's layer change by 0.49 Å, though the film passes our mark, so the values that count from it include that rearrangement. Its top is the polarisation's negative face.", "r²SCAN+rVV10": 0.21, "r²SCAN": 0.15, "PBEsol": 0.128, "LDA": 0.222, "one-shot HSE06": 0.116}, {"member": "2 Sm for Zr and 1 O vacancy", "note": "Its record lists doubts. With the dopants in the middle, the bonds of a face's layer change by 0.50 Å, though the film passes our mark, so the values that count from it include that rearrangement. Its top is the polarisation's negative face.", "r²SCAN+rVV10": -0.058, "r²SCAN": -0.065, "PBEsol": -0.132, "LDA": -0.171, "one-shot HSE06": -0.122}, {"member": "2 Y for Zr and 1 O vacancy", "note": "Its record lists doubts. With the dopants in the middle, the bonds of a face's layer change by 0.49 Å, though the film passes our mark, so the values that count from it include that rearrangement. Its top is the polarisation's negative face.", "r²SCAN+rVV10": -0.048, "r²SCAN": -0.077, "PBEsol": -0.13, "LDA": -0.131, "one-shot HSE06": -0.131}, {"member": "1 Ce for Zr", "note": "Its top is the polarisation's negative face.", "r²SCAN+rVV10": 0.41, "r²SCAN": 0.378, "PBEsol": 0.316, "LDA": 0.294, "one-shot HSE06": 0.255}, {"member": "1 Ge for Zr", "note": "Its top is the polarisation's negative face.", "r²SCAN+rVV10": 0.792, "r²SCAN": 0.709, "PBEsol": 0.668, "LDA": 0.826, "one-shot HSE06": 0.709}, {"member": "1 Hf for Zr", "note": "Its top is the polarisation's negative face.", "r²SCAN+rVV10": 0.008, "r²SCAN": 0.003, "PBEsol": 0.009, "LDA": 0.027, "one-shot HSE06": 0.008}, {"member": "1 Si for Zr", "note": "Its top is the polarisation's negative face.", "r²SCAN+rVV10": 1.159, "r²SCAN": 1.203, "PBEsol": 1.132, "LDA": 1.13, "one-shot HSE06": 1.388}, {"member": "1 Sn for Zr", "note": "Its top is the polarisation's negative face.", "r²SCAN+rVV10": 0.412, "r²SCAN": 0.422, "PBEsol": 0.354, "LDA": 0.37, "one-shot HSE06": 0.463}, {"member": "1 Ti for Zr", "note": "Its top is the polarisation's negative face.", "r²SCAN+rVV10": 0.282, "r²SCAN": 0.275, "PBEsol": 0.249, "LDA": 0.306, "one-shot HSE06": 0.343}, {"member": "1 Nb for Zr and 1 N for O", "note": "Its record lists doubts. Its top is the polarisation's negative face.", "r²SCAN+rVV10": 0.519, "r²SCAN": 0.489, "PBEsol": 0.534, "LDA": 0.592, "one-shot HSE06": 0.526}, {"member": "1 Ta for Zr and 1 N for O", "note": "Its record lists doubts. Its top is the polarisation's negative face.", "r²SCAN+rVV10": 0.484, "r²SCAN": 0.451, "PBEsol": 0.488, "LDA": 0.552, "one-shot HSE06": 0.49}], "agreement": {"margin": 0.03, "all methods": {"on_each_member's_sign": {"agree": 19, "disagree": 2, "too_close_to_tell": 4}, "on_each_pair's_order": {"agree": 252, "disagree": 21, "too_close_to_tell": 27}}, "r²SCAN against r²SCAN+rVV10": {"on_each_member's_sign": {"agree": 21, "disagree": 0, "too_close_to_tell": 4}, "on_each_pair's_order": {"agree": 270, "disagree": 4, "too_close_to_tell": 26}, "mean_difference": -0.0648, "mean_absolute_difference_as_percent_of_the_mean_size": 16.0, "mean_absolute_difference_in_changes_between_members_as_percent_of_their_mean_size": 15.1}, "PBEsol against r²SCAN+rVV10": {"on_each_member's_sign": {"agree": 19, "disagree": 1, "too_close_to_tell": 5}, "on_each_pair's_order": {"agree": 266, "disagree": 9, "too_close_to_tell": 25}, "mean_difference": -0.114, "mean_absolute_difference_as_percent_of_the_mean_size": 26.8, "mean_absolute_difference_in_changes_between_members_as_percent_of_their_mean_size": 19.8}, "LDA against r²SCAN+rVV10": {"on_each_member's_sign": {"agree": 19, "disagree": 1, "too_close_to_tell": 5}, "on_each_pair's_order": {"agree": 270, "disagree": 6, "too_close_to_tell": 24}, "mean_difference": -0.0426, "mean_absolute_difference_as_percent_of_the_mean_size": 16.5, "mean_absolute_difference_in_changes_between_members_as_percent_of_their_mean_size": 19.6}, "one-shot HSE06 against r²SCAN+rVV10": {"on_each_member's_sign": {"agree": 19, "disagree": 1, "too_close_to_tell": 5}, "on_each_pair's_order": {"agree": 258, "disagree": 16, "too_close_to_tell": 26}, "mean_difference": -0.115, "mean_absolute_difference_as_percent_of_the_mean_size": 33.1, "mean_absolute_difference_in_changes_between_members_as_percent_of_their_mean_size": 30.7}}}, {"quantity": "the solution energy in the top layer, against the dopants' and the host's own compounds, in eV for each atom of the first-named dopant", "methods_and_checks": ["Single points, in VASP unless another code is named, on r²SCAN+rVV10 structures that the learned potential PET-MAD searched, at 0 K with static nuclei. One-shot HSE06 is HSE06's energy and levels on r²SCAN+rVV10's orbitals, without self-consistency. Each member is in the lowest form that was found to keep its phase and its dopants' depth, and their sites in those needn't be alike. r²SCAN+rVV10's segregation energies, against 4 estimated from annealed surfaces (Y in ZrO2 and Al2O3, Ca in MgO and Mg in Al2O3): 143% off on average (our mark is 50%), and 3 are too large in size; 4 of 4 have the right sign. This missed our marks. Their trends across dopants, and the solution energies, are unchecked. A search with twice the effort, from another seed, found a lower form, by over 0.05 eV a cell, in 3 of 35 of the dopants' depths that keep their phase. The largest gain was 1.05 eV a cell, or 70% of their mean solution energy."], "members": [{"member": "1 Ba for Zr and 1 O vacancy", "note": "Its record lists doubts. Its top is the polarisation's negative face.", "r²SCAN+rVV10": -2.01, "r²SCAN": -2.008, "PBEsol": -2.012, "LDA": -2.153, "one-shot HSE06": -2.087}, {"member": "1 Be for Zr and 1 O vacancy", "note": "Its record lists doubts. With the dopants in the middle, the bonds of a face's layer change by 0.49 Å, though the film passes our mark, so the values that count from it include that rearrangement. Its top is the polarisation's negative face.", "r²SCAN+rVV10": 0.262, "r²SCAN": 0.125, "PBEsol": 0.128, "LDA": 0.286, "one-shot HSE06": -0.065}, {"member": "1 Ca for Zr and 1 O vacancy", "note": "Its record lists doubts. With the dopants in the middle, the bonds of a face's layer change by 0.47 Å, though the film passes our mark, so the values that count from it include that rearrangement. Its top is the polarisation's negative face.", "r²SCAN+rVV10": -0.806, "r²SCAN": -0.823, "PBEsol": -0.88, "LDA": -0.908, "one-shot HSE06": -0.927}, {"member": "1 Mg for Zr and 1 O vacancy", "note": "Its record lists doubts. With the dopants in the middle, the bonds of a face's layer change by 0.50 Å, though the film passes our mark, so the values that count from it include that rearrangement. Its top is the polarisation's negative face.", "r²SCAN+rVV10": -0.042, "r²SCAN": -0.069, "PBEsol": -0.155, "LDA": -0.126, "one-shot HSE06": -0.12}, {"member": "1 Sr for Zr and 1 O vacancy", "note": "Its record lists doubts. With the dopants in the middle, the bonds of a face's layer change by 0.48 Å, though the film passes our mark, so the values that count from it include that rearrangement. Its top is the polarisation's negative face.", "r²SCAN+rVV10": -1.432, "r²SCAN": -1.436, "PBEsol": -1.47, "LDA": -1.553, "one-shot HSE06": -1.521}, {"member": "1 Zn for Zr and 1 O vacancy", "note": "Its record lists doubts. With the dopants in the middle, the bonds of a face's layer change by 0.50 Å, though the film passes our mark, so the values that count from it include that rearrangement. Its top is the polarisation's negative face.", "r²SCAN+rVV10": -0.052, "r²SCAN": -0.028, "PBEsol": -0.128, "LDA": -0.235, "one-shot HSE06": -0.129}, {"member": "2 Al for Zr and 1 O vacancy", "note": "Its record lists doubts. With the dopants in the middle, the bonds of a face's layer change by 0.31 Å, though the film passes our mark, so the values that count from it include that rearrangement. Its top is the polarisation's negative face.", "r²SCAN+rVV10": 0.126, "r²SCAN": 0.074, "PBEsol": 0.064, "LDA": 0.075, "one-shot HSE06": -0.023}, {"member": "2 Dy for Zr and 1 O vacancy", "note": "Its record lists doubts. With the dopants in the middle, the bonds of a face's layer change by 0.49 Å, though the film passes our mark, so the values that count from it include that rearrangement. Its top is the polarisation's negative face.", "r²SCAN+rVV10": -0.355, "r²SCAN": -0.302, "PBEsol": -0.368, "LDA": -0.51, "one-shot HSE06": -0.343}, {"member": "2 Ga for Zr and 1 O vacancy", "note": "Its record lists doubts. With the dopants in the middle, the bonds of a face's layer change by 0.44 Å, though the film passes our mark, so the values that count from it include that rearrangement. Its top is the polarisation's negative face.", "r²SCAN+rVV10": 0.023, "r²SCAN": 0.024, "PBEsol": -0.046, "LDA": -0.084, "one-shot HSE06": -0.008}, {"member": "2 Gd for Zr and 1 O vacancy", "note": "Its record lists doubts. With the dopants in the middle, the bonds of a face's layer change by 0.49 Å, though the film passes our mark, so the values that count from it include that rearrangement. Its top is the polarisation's negative face.", "r²SCAN+rVV10": -0.381, "r²SCAN": -0.349, "PBEsol": -0.387, "LDA": -0.474, "one-shot HSE06": -0.383}, {"member": "2 In for Zr and 1 O vacancy", "note": "Its record lists doubts. With the dopants in the middle, the bonds of a face's layer change by 0.49 Å, though the film passes our mark, so the values that count from it include that rearrangement. Its top is the polarisation's negative face.", "r²SCAN+rVV10": -0.134, "r²SCAN": -0.1, "PBEsol": -0.152, "LDA": -0.26, "one-shot HSE06": -0.147}, {"member": "2 La for Zr and 1 O vacancy", "note": "Its record lists doubts. With the dopants in the middle, the bonds of a face's layer change by 0.50 Å, though the film passes our mark, so the values that count from it include that rearrangement. Its top is the polarisation's negative face.", "r²SCAN+rVV10": -0.724, "r²SCAN": -0.725, "PBEsol": -0.689, "LDA": -0.751, "one-shot HSE06": -0.788}, {"member": "2 Lu for Zr and 1 O vacancy", "note": "Its record lists doubts. With the dopants in the middle, the bonds of a face's layer change by 0.49 Å, though the film passes our mark, so the values that count from it include that rearrangement. Its top is the polarisation's negative face.", "r²SCAN+rVV10": -0.149, "r²SCAN": -0.162, "PBEsol": -0.194, "LDA": -0.209, "one-shot HSE06": -0.25}, {"member": "2 Nd for Zr and 1 O vacancy", "note": "Its record lists doubts. With the dopants in the middle, the bonds of a face's layer change by 0.50 Å, though the film passes our mark, so the values that count from it include that rearrangement. Its top is the polarisation's negative face.", "r²SCAN+rVV10": -0.536, "r²SCAN": -0.522, "PBEsol": -0.54, "LDA": -0.626, "one-shot HSE06": -0.553}, {"member": "2 Sc for Zr and 1 O vacancy", "note": "Its record lists doubts. With the dopants in the middle, the bonds of a face's layer change by 0.49 Å, though the film passes our mark, so the values that count from it include that rearrangement. Its top is the polarisation's negative face.", "r²SCAN+rVV10": -0.179, "r²SCAN": -0.15, "PBEsol": -0.192, "LDA": -0.256, "one-shot HSE06": -0.158}, {"member": "2 Sm for Zr and 1 O vacancy", "note": "Its record lists doubts. With the dopants in the middle, the bonds of a face's layer change by 0.50 Å, though the film passes our mark, so the values that count from it include that rearrangement. Its top is the polarisation's negative face.", "r²SCAN+rVV10": -0.502, "r²SCAN": -0.434, "PBEsol": -0.498, "LDA": -0.672, "one-shot HSE06": -0.47}, {"member": "2 Y for Zr and 1 O vacancy", "note": "Its record lists doubts. With the dopants in the middle, the bonds of a face's layer change by 0.49 Å, though the film passes our mark, so the values that count from it include that rearrangement. Its top is the polarisation's negative face.", "r²SCAN+rVV10": -0.312, "r²SCAN": -0.28, "PBEsol": -0.324, "LDA": -0.404, "one-shot HSE06": -0.316}, {"member": "1 Ce for Zr", "note": "Its top is the polarisation's negative face.", "r²SCAN+rVV10": -0.278, "r²SCAN": -0.264, "PBEsol": -0.28, "LDA": -0.354, "one-shot HSE06": -0.3}, {"member": "1 Ge for Zr", "note": "Its top is the polarisation's negative face.", "r²SCAN+rVV10": -0.521, "r²SCAN": -0.6, "PBEsol": -0.73, "LDA": -0.668, "one-shot HSE06": -0.827}, {"member": "1 Hf for Zr", "note": "Its top is the polarisation's negative face.", "r²SCAN+rVV10": 0.059, "r²SCAN": 0.045, "PBEsol": 0.038, "LDA": 0.047, "one-shot HSE06": 0.029}, {"member": "1 Si for Zr", "note": "Its top is the polarisation's negative face.", "r²SCAN+rVV10": -0.719, "r²SCAN": -0.637, "PBEsol": -0.771, "LDA": -0.93, "one-shot HSE06": -0.666}, {"member": "1 Sn for Zr", "note": "Its top is the polarisation's negative face.", "r²SCAN+rVV10": 0.182, "r²SCAN": 0.197, "PBEsol": 0.127, "LDA": 0.124, "one-shot HSE06": 0.237}, {"member": "1 Ti for Zr", "note": "Its top is the polarisation's negative face.", "r²SCAN+rVV10": -0.308, "r²SCAN": -0.319, "PBEsol": -0.33, "LDA": -0.287, "one-shot HSE06": -0.343}, {"member": "1 Nb for Zr and 1 N for O", "note": "Its record lists doubts. Its top is the polarisation's negative face.", "r²SCAN+rVV10": -0.714, "r²SCAN": -0.774, "PBEsol": -0.587, "LDA": -0.494, "one-shot HSE06": -0.687}, {"member": "1 Ta for Zr and 1 N for O", "note": "Its record lists doubts. Its top is the polarisation's negative face.", "r²SCAN+rVV10": -0.544, "r²SCAN": -0.609, "PBEsol": -0.427, "LDA": -0.356, "one-shot HSE06": -0.489}], "agreement": {"margin": 0.03, "all methods": {"on_each_member's_sign": {"agree": 20, "disagree": 1, "too_close_to_tell": 4}, "on_each_pair's_order": {"agree": 255, "disagree": 25, "too_close_to_tell": 20}}, "r²SCAN against r²SCAN+rVV10": {"on_each_member's_sign": {"agree": 23, "disagree": 0, "too_close_to_tell": 2}, "on_each_pair's_order": {"agree": 279, "disagree": 1, "too_close_to_tell": 20}, "mean_difference": -0.0032, "mean_absolute_difference_as_percent_of_the_mean_size": 7.8, "mean_absolute_difference_in_changes_between_members_as_percent_of_their_mean_size": 10.1}, "PBEsol against r²SCAN+rVV10": {"on_each_member's_sign": {"agree": 24, "disagree": 0, "too_close_to_tell": 1}, "on_each_pair's_order": {"agree": 280, "disagree": 3, "too_close_to_tell": 17}, "mean_difference": -0.0303, "mean_absolute_difference_as_percent_of_the_mean_size": 11.7, "mean_absolute_difference_in_changes_between_members_as_percent_of_their_mean_size": 13.7}, "LDA against r²SCAN+rVV10": {"on_each_member's_sign": {"agree": 24, "disagree": 0, "too_close_to_tell": 1}, "on_each_pair's_order": {"agree": 269, "disagree": 8, "too_close_to_tell": 23}, "mean_difference": -0.0693, "mean_absolute_difference_as_percent_of_the_mean_size": 23.2, "mean_absolute_difference_in_changes_between_members_as_percent_of_their_mean_size": 19.7}, "one-shot HSE06 against r²SCAN+rVV10": {"on_each_member's_sign": {"agree": 21, "disagree": 1, "too_close_to_tell": 3}, "on_each_pair's_order": {"agree": 270, "disagree": 8, "too_close_to_tell": 22}, "mean_difference": -0.0515, "mean_absolute_difference_as_percent_of_the_mean_size": 15.8, "mean_absolute_difference_in_changes_between_members_as_percent_of_their_mean_size": 19.0}}}, {"quantity": "the solution energy in the middle, against the dopants' and the host's own compounds and free HF and H2O at 0 K, in eV for each atom of the first-named dopant", "methods_and_checks": ["Single points, in VASP unless another code is named, on r²SCAN+rVV10 structures that the learned potential PET-MAD searched, at 0 K with static nuclei. One-shot HSE06 is HSE06's energy and levels on r²SCAN+rVV10's orbitals, without self-consistency. Each member is in the lowest form that was found to keep its phase and its dopants' depth, and their sites in those needn't be alike. r²SCAN+rVV10's segregation energies, against 4 estimated from annealed surfaces (Y in ZrO2 and Al2O3, Ca in MgO and Mg in Al2O3): 143% off on average (our mark is 50%), and 3 are too large in size; 4 of 4 have the right sign. This missed our marks. Their trends across dopants, and the solution energies, are unchecked. A search with twice the effort, from another seed, found a lower form, by over 0.05 eV a cell, in 3 of 35 of the dopants' depths that keep their phase. The largest gain was 1.05 eV a cell, or 70% of their mean solution energy."], "members": [{"member": "1 Al for Zr and 1 F for O", "note": "Its record lists doubts. With the dopants in the middle, the bonds of a face's layer change by 0.61 Å, though the film passes our mark, so the values that count from it include that rearrangement. Its top is the polarisation's negative face.", "r²SCAN+rVV10": -0.21, "r²SCAN": -0.315, "PBEsol": -0.248, "LDA": -0.232, "one-shot HSE06": -0.21}, {"member": "1 La for Zr and 1 F for O", "note": "Its record lists doubts. With the dopants in the middle, the bonds of a face's layer change by 0.58 Å, though the film passes our mark, so the values that count from it include that rearrangement. Its top is the polarisation's negative face.", "r²SCAN+rVV10": -1.001, "r²SCAN": -0.999, "PBEsol": -1.021, "LDA": -1.28, "one-shot HSE06": -0.937}], "agreement": {"margin": 0.03, "all methods": {"on_each_member's_sign": {"agree": 2, "disagree": 0}, "on_each_pair's_order": {"agree": 1, "disagree": 0}}, "r²SCAN against r²SCAN+rVV10": {"on_each_member's_sign": {"agree": 2, "disagree": 0}, "on_each_pair's_order": {"agree": 1, "disagree": 0}, "mean_difference": -0.0515, "mean_absolute_difference_as_percent_of_the_mean_size": 8.8, "mean_absolute_difference_in_changes_between_members_as_percent_of_their_mean_size": 13.5}, "PBEsol against r²SCAN+rVV10": {"on_each_member's_sign": {"agree": 2, "disagree": 0}, "on_each_pair's_order": {"agree": 1, "disagree": 0}, "mean_difference": -0.029, "mean_absolute_difference_as_percent_of_the_mean_size": 4.8, "mean_absolute_difference_in_changes_between_members_as_percent_of_their_mean_size": 2.3}, "LDA against r²SCAN+rVV10": {"on_each_member's_sign": {"agree": 2, "disagree": 0}, "on_each_pair's_order": {"agree": 1, "disagree": 0}, "mean_difference": -0.151, "mean_absolute_difference_as_percent_of_the_mean_size": 24.9, "mean_absolute_difference_in_changes_between_members_as_percent_of_their_mean_size": 32.5}, "one-shot HSE06 against r²SCAN+rVV10": {"on_each_member's_sign": {"agree": 2, "disagree": 0}, "on_each_pair's_order": {"agree": 1, "disagree": 0}, "mean_difference": 0.032, "mean_absolute_difference_as_percent_of_the_mean_size": 5.3, "mean_absolute_difference_in_changes_between_members_as_percent_of_their_mean_size": 8.1}}}, {"quantity": "the solution energy in the top layer, against the dopants' and the host's own compounds and free HF and H2O at 0 K, in eV for each atom of the first-named dopant", "methods_and_checks": ["Single points, in VASP unless another code is named, on r²SCAN+rVV10 structures that the learned potential PET-MAD searched, at 0 K with static nuclei. One-shot HSE06 is HSE06's energy and levels on r²SCAN+rVV10's orbitals, without self-consistency. Each member is in the lowest form that was found to keep its phase and its dopants' depth, and their sites in those needn't be alike. r²SCAN+rVV10's segregation energies, against 4 estimated from annealed surfaces (Y in ZrO2 and Al2O3, Ca in MgO and Mg in Al2O3): 143% off on average (our mark is 50%), and 3 are too large in size; 4 of 4 have the right sign. This missed our marks. Their trends across dopants, and the solution energies, are unchecked. A search with twice the effort, from another seed, found a lower form, by over 0.05 eV a cell, in 3 of 35 of the dopants' depths that keep their phase. The largest gain was 1.05 eV a cell, or 70% of their mean solution energy."], "members": [{"member": "1 Al for Zr and 1 F for O", "note": "Its record lists doubts. With the dopants in the middle, the bonds of a face's layer change by 0.61 Å, though the film passes our mark, so the values that count from it include that rearrangement. Its top is the polarisation's negative face.", "r²SCAN+rVV10": -1.404, "r²SCAN": -1.386, "PBEsol": -1.307, "LDA": -1.372, "one-shot HSE06": -1.349}, {"member": "1 La for Zr and 1 F for O", "note": "Its record lists doubts. With the dopants in the middle, the bonds of a face's layer change by 0.58 Å, though the film passes our mark, so the values that count from it include that rearrangement. Its top is the polarisation's negative face.", "r²SCAN+rVV10": -2.675, "r²SCAN": -2.593, "PBEsol": -2.472, "LDA": -2.783, "one-shot HSE06": -2.585}], "agreement": {"margin": 0.03, "all methods": {"on_each_member's_sign": {"agree": 2, "disagree": 0}, "on_each_pair's_order": {"agree": 1, "disagree": 0}}, "r²SCAN against r²SCAN+rVV10": {"on_each_member's_sign": {"agree": 2, "disagree": 0}, "on_each_pair's_order": {"agree": 1, "disagree": 0}, "mean_difference": 0.05, "mean_absolute_difference_as_percent_of_the_mean_size": 2.5, "mean_absolute_difference_in_changes_between_members_as_percent_of_their_mean_size": 5.0}, "PBEsol against r²SCAN+rVV10": {"on_each_member's_sign": {"agree": 2, "disagree": 0}, "on_each_pair's_order": {"agree": 1, "disagree": 0}, "mean_difference": 0.15, "mean_absolute_difference_as_percent_of_the_mean_size": 7.4, "mean_absolute_difference_in_changes_between_members_as_percent_of_their_mean_size": 8.3}, "LDA against r²SCAN+rVV10": {"on_each_member's_sign": {"agree": 2, "disagree": 0}, "on_each_pair's_order": {"agree": 1, "disagree": 0}, "mean_difference": -0.038, "mean_absolute_difference_as_percent_of_the_mean_size": 3.4, "mean_absolute_difference_in_changes_between_members_as_percent_of_their_mean_size": 11.0}, "one-shot HSE06 against r²SCAN+rVV10": {"on_each_member's_sign": {"agree": 2, "disagree": 0}, "on_each_pair's_order": {"agree": 1, "disagree": 0}, "mean_difference": 0.0725, "mean_absolute_difference_as_percent_of_the_mean_size": 3.6, "mean_absolute_difference_in_changes_between_members_as_percent_of_their_mean_size": 2.8}}}, {"quantity": "the solution energy in the middle, against the dopants' and the host's own compounds and free H2O at 0 K, in eV for each atom of the first-named dopant", "methods_and_checks": ["Single points, in VASP unless another code is named, on r²SCAN+rVV10 structures that the learned potential PET-MAD searched, at 0 K with static nuclei. One-shot HSE06 is HSE06's energy and levels on r²SCAN+rVV10's orbitals, without self-consistency. Each member is in the lowest form that was found to keep its phase and its dopants' depth, and their sites in those needn't be alike. r²SCAN+rVV10's segregation energies, against 4 estimated from annealed surfaces (Y in ZrO2 and Al2O3, Ca in MgO and Mg in Al2O3): 143% off on average (our mark is 50%), and 3 are too large in size; 4 of 4 have the right sign. This missed our marks. Their trends across dopants, and the solution energies, are unchecked. A search with twice the effort, from another seed, found a lower form, by over 0.05 eV a cell, in 3 of 35 of the dopants' depths that keep their phase. The largest gain was 1.05 eV a cell, or 70% of their mean solution energy."], "members": [{"member": "1 Al for Zr and 1 interstitial H", "note": "Its top is the polarisation's negative face.", "r²SCAN+rVV10": 0.553, "r²SCAN": 0.561, "PBEsol": 0.497, "LDA": 0.412, "one-shot HSE06": 0.674}, {"member": "1 La for Zr and 1 interstitial H", "note": "Its record lists doubts. With the dopants in the middle, the bonds of a face's layer change by 0.60 Å, though the film passes our mark, so the values that count from it include that rearrangement. Its top is the polarisation's negative face.", "r²SCAN+rVV10": -0.152, "r²SCAN": -0.104, "PBEsol": -0.306, "LDA": -0.617, "one-shot HSE06": -0.039}, {"member": "1 Y for Zr and 1 interstitial H", "note": "Its record lists doubts. With the dopants in the middle, the bonds of a face's layer change by 0.62 Å, though the film passes our mark, so the values that count from it include that rearrangement. Its top is the polarisation's negative face.", "r²SCAN+rVV10": -0.241, "r²SCAN": -0.175, "PBEsol": -0.316, "LDA": -0.6, "one-shot HSE06": -0.059}], "agreement": {"margin": 0.03, "all methods": {"on_each_member's_sign": {"agree": 3, "disagree": 0}, "on_each_pair's_order": {"agree": 2, "disagree": 0, "too_close_to_tell": 1}}, "r²SCAN against r²SCAN+rVV10": {"on_each_member's_sign": {"agree": 3, "disagree": 0}, "on_each_pair's_order": {"agree": 3, "disagree": 0}, "mean_difference": 0.0407, "mean_absolute_difference_as_percent_of_the_mean_size": 12.9, "mean_absolute_difference_in_changes_between_members_as_percent_of_their_mean_size": 7.3}, "PBEsol against r²SCAN+rVV10": {"on_each_member's_sign": {"agree": 3, "disagree": 0}, "on_each_pair's_order": {"agree": 2, "disagree": 0, "too_close_to_tell": 1}, "mean_difference": -0.095, "mean_absolute_difference_as_percent_of_the_mean_size": 30.1, "mean_absolute_difference_in_changes_between_members_as_percent_of_their_mean_size": 12.3}, "LDA against r²SCAN+rVV10": {"on_each_member's_sign": {"agree": 3, "disagree": 0}, "on_each_pair's_order": {"agree": 2, "disagree": 0, "too_close_to_tell": 1}, "mean_difference": -0.322, "mean_absolute_difference_as_percent_of_the_mean_size": 102.0, "mean_absolute_difference_in_changes_between_members_as_percent_of_their_mean_size": 40.8}, "one-shot HSE06 against r²SCAN+rVV10": {"on_each_member's_sign": {"agree": 3, "disagree": 0}, "on_each_pair's_order": {"agree": 2, "disagree": 0, "too_close_to_tell": 1}, "mean_difference": 0.139, "mean_absolute_difference_as_percent_of_the_mean_size": 44.0, "mean_absolute_difference_in_changes_between_members_as_percent_of_their_mean_size": 8.7}}}, {"quantity": "the solution energy in the top layer, against the dopants' and the host's own compounds and free H2O at 0 K, in eV for each atom of the first-named dopant", "methods_and_checks": ["Single points, in VASP unless another code is named, on r²SCAN+rVV10 structures that the learned potential PET-MAD searched, at 0 K with static nuclei. One-shot HSE06 is HSE06's energy and levels on r²SCAN+rVV10's orbitals, without self-consistency. Each member is in the lowest form that was found to keep its phase and its dopants' depth, and their sites in those needn't be alike. r²SCAN+rVV10's segregation energies, against 4 estimated from annealed surfaces (Y in ZrO2 and Al2O3, Ca in MgO and Mg in Al2O3): 143% off on average (our mark is 50%), and 3 are too large in size; 4 of 4 have the right sign. This missed our marks. Their trends across dopants, and the solution energies, are unchecked. A search with twice the effort, from another seed, found a lower form, by over 0.05 eV a cell, in 3 of 35 of the dopants' depths that keep their phase. The largest gain was 1.05 eV a cell, or 70% of their mean solution energy."], "members": [{"member": "1 Al for Zr and 1 interstitial H", "note": "Its top is the polarisation's negative face.", "r²SCAN+rVV10": -0.823, "r²SCAN": -0.774, "PBEsol": -0.785, "LDA": -0.925, "one-shot HSE06": -0.762}, {"member": "1 La for Zr and 1 interstitial H", "note": "Its record lists doubts. With the dopants in the middle, the bonds of a face's layer change by 0.60 Å, though the film passes our mark, so the values that count from it include that rearrangement. Its top is the polarisation's negative face.", "r²SCAN+rVV10": -2.098, "r²SCAN": -1.976, "PBEsol": -1.928, "LDA": -2.301, "one-shot HSE06": -1.978}, {"member": "1 Y for Zr and 1 interstitial H", "note": "Its record lists doubts. With the dopants in the middle, the bonds of a face's layer change by 0.62 Å, though the film passes our mark, so the values that count from it include that rearrangement. Its top is the polarisation's negative face.", "r²SCAN+rVV10": -1.571, "r²SCAN": -1.437, "PBEsol": -1.417, "LDA": -1.747, "one-shot HSE06": -1.382}], "agreement": {"margin": 0.03, "all methods": {"on_each_member's_sign": {"agree": 3, "disagree": 0}, "on_each_pair's_order": {"agree": 3, "disagree": 0}}, "r²SCAN against r²SCAN+rVV10": {"on_each_member's_sign": {"agree": 3, "disagree": 0}, "on_each_pair's_order": {"agree": 3, "disagree": 0}, "mean_difference": 0.102, "mean_absolute_difference_as_percent_of_the_mean_size": 6.8, "mean_absolute_difference_in_changes_between_members_as_percent_of_their_mean_size": 6.7}, "PBEsol against r²SCAN+rVV10": {"on_each_member's_sign": {"agree": 3, "disagree": 0}, "on_each_pair's_order": {"agree": 3, "disagree": 0}, "mean_difference": 0.121, "mean_absolute_difference_as_percent_of_the_mean_size": 8.1, "mean_absolute_difference_in_changes_between_members_as_percent_of_their_mean_size": 10.4}, "LDA against r²SCAN+rVV10": {"on_each_member's_sign": {"agree": 3, "disagree": 0}, "on_each_pair's_order": {"agree": 3, "disagree": 0}, "mean_difference": -0.16, "mean_absolute_difference_as_percent_of_the_mean_size": 10.7, "mean_absolute_difference_in_changes_between_members_as_percent_of_their_mean_size": 7.9}, "one-shot HSE06 against r²SCAN+rVV10": {"on_each_member's_sign": {"agree": 3, "disagree": 0}, "on_each_pair's_order": {"agree": 3, "disagree": 0}, "mean_difference": 0.123, "mean_absolute_difference_as_percent_of_the_mean_size": 8.2, "mean_absolute_difference_in_changes_between_members_as_percent_of_their_mean_size": 10.0}}}]}